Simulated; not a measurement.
{"reaction": "Sn(OEt)2 → SnH(OEt) + MeCHO", "what": "β-Hydride elimination from OEt in diethoxotin, in the gas", "ligands": {"OEt": "ethoxo"}, "about": "Each species is calculated as one uncharged molecule in vacuum, in its lowest form found, whatever its form in a real solid, liquid or vapour. Molecules are chosen to fill series, and some have never been made.", "series": ["β-Hydride elimination from OEt in M(OEt)2, in the gas", "β-Hydride elimination from X in SnX2, in the gas"], "method": {"program": "The DFT code, in Gaussian basis sets, with all electrons and scalar relativity (X2C).", "structures": "Shapes, conformers and spins were searched with the learned potential OrbMol-v2. The lowest few of each spin were then relaxed in PBE0-D3(BJ), which also gave the harmonic vibrations. That used x2c-TZVPPall on C and H, and the energies' basis on other atoms.", "energies": "Single points on those structures, each with a search for lower electronic states, in x2c-TZVPPall (quadruple zeta from K on) with added diffuse functions, and with no counterpoise correction. Open shells are unrestricted, and so is a singlet where that lowers it. Each species has the spin that is lowest in ωB97M-V, which is the main method. ωB97M(2) is a double hybrid.", "CCSD(T)": "On restricted Hartree–Fock orbitals, in x2c-TZVPPall, plus MP2's change on going to x2c-QZVPPall with added diffuse functions. Hf to Hg instead have cc-pwCVTZ-PP and cc-pwCVQZ-PP, with core potentials. The valence is correlated, with any shells just under it, and the rest is frozen. It isn't extrapolated to a complete basis.", "thermal_terms": "An ideal gas at 1 bar, of rigid rotors with PBE0-D3(BJ)'s unscaled harmonic vibrations. The entropy of modes under about 100 cm⁻¹ is damped by Grimme's formula. Only one conformer counts, so entropies and free energies of floppy molecules are rough. All the methods share these terms, and the spin–orbit shift.", "charges_and_bond_orders": "Intrinsic charges and spin populations come from the DFT code's own form of intrinsic atomic orbitals, and bond orders are Wiberg–Mayer indices in similar orbitals.", "spin_orbit_coupling": "Its shift is that of self-consistent two-component PBE0, in a triple-zeta basis with spin–orbit core potentials on heavy atoms. A light degenerate radical has its first-order lowering instead, and a free F, Cl or Br atom has its hydride's shift plus that lowering (an atom's from the DFT code's built-in PBE atom)."}, "check_against_measurements": "This kind of step is unchecked, as the check had no such case. On 16 measured enthalpies of reductive elimination (of H2, CH4, SiH4 or a halogen, mostly from groups 13 and 14), ωB97M-V is off by a mean of 11 kJ/mol (3.7%), and passes the marks that were set beforehand.", "check_of_the_search": "Of 139 random reactions that were searched again, with 2.5 times the effort and other random starts, 0 of 263 species and 2 of 32 saddles came out over 4 kJ/mol lower. The largest fall in a barrier was 41 kJ/mol (13%). The reaction enthalpies moved by a mean of 0.1 kJ/mol (0.04%). That leaves out 1 whose repeat hadn't ended.", "products_less_reactants": {"enthalpy_at_298_K_kJ_per_mol": {"ωB97M-V": 149.2, "PBE0-D3(BJ)": 153.9, "r²SCAN-D4": 157.5, "ωB97M(2)": 154.6, "CCSD(T)": 152.9}, "agreement": "The 5 values agree on its sign. They span 8 kJ/mol, or 6% of ωB97M-V's.", "its_parts_kJ_per_mol": {"ωB97M-V electronic energy": 171.3, "spin–orbit shift": -0.6, "PBE0-D3(BJ) zero-point energy": -23.0, "heating to 298 K": 1.5}, "PBE0-D3(BJ)_entropy_at_298_K_J_per_mol_K": 173, "ωB97M-V_Gibbs_energy_at_1_bar_kJ_per_mol": {"298 K": 98, "500 K": 60, "700 K": 22}, "D3(BJ)_dispersion's_part_of_PBE0's_value_kJ_per_mol": 9.4}, "barrier": {"path": "One step, in the reactant's spin, in which a hydrogen moves from the ligand's β carbon to the centre, through a four-membered ring. No other mechanism was searched, and one may be faster.", "search": "It's the lowest found in 32 tries with the learned potential OrbMol-v2, refined in PBE0-D3(BJ). It was followed downhill to both sides in PBE0-D3(BJ) too.", "check_against_measurements": "This reaction counts as unchecked, as the check had too few cases like it. A check on 9 measured activation energies (of β-hydride elimination from alkyls of B, Al and Ga, and of the decay of SiH4, Si2H6 and GeH4) missed its marks, as only 5 gave a saddle in PBE0. With ωB97M-V added for such saddles, 9 of the same cases give one, and ωB97M-V is off by a mean of 10 kJ/mol (6.3%), and most on Si2H6, whose saddle lies under its products. Its changes between like molecules are 83% off, and too few are clear for a verdict.", "notes": ["In enthalpy the saddle lies below the separate products, so parting those takes more than this barrier."], "from_the_separate_reactants_to_the_saddle_without_tunnelling": {"enthalpy_at_298_K_kJ_per_mol": {"ωB97M-V": 123.6, "PBE0-D3(BJ)": 119.5, "r²SCAN-D4": 112.9, "ωB97M(2)": 129.6, "CCSD(T)": 129.0}, "agreement": "The 5 values agree on its sign. They span 17 kJ/mol, or 13% of ωB97M-V's.", "its_parts_kJ_per_mol": {"ωB97M-V electronic energy": 142.0, "spin–orbit shift": 0.0, "PBE0-D3(BJ) zero-point energy": -18.1, "heating to 298 K": -0.4}, "PBE0-D3(BJ)_entropy_at_298_K_J_per_mol_K": -4, "ωB97M-V_Gibbs_energy_at_1_bar_kJ_per_mol": {"298 K": 125, "500 K": 125, "700 K": 124}, "D3(BJ)_dispersion's_part_of_PBE0's_value_kJ_per_mol": 0.4}, "saddle_in_PBE0-D3(BJ)": {"imaginary_wavenumber_cm⁻¹": 296, "breaking": [{"bond": "C–H", "length_Å": 1.952, "order": 0.15}, {"bond": "Sn–O", "length_Å": 2.295, "order": 0.33}], "forming": [{"bond": "Sn–H", "length_Å": 1.84, "order": 0.71}], "moving_hydrogen's_intrinsic_charge_e": -0.18, "centre's_intrinsic_charge_e": 0.77, "atoms_Å": "Sn 0.000 0.000 0.000; C 2.686 -2.633 -0.445; C 2.391 -1.189 -0.246; O 1.995 -0.743 0.856; H 2.016 -3.254 0.146; H 3.710 -2.808 -0.092; H 2.641 -2.909 -1.498; H 0.732 -1.110 -1.272; H 2.776 -0.487 -0.998; C 2.236 3.081 0.362; C 0.881 2.841 -0.271; O 0.816 1.586 -0.896; H 3.023 3.002 -0.392; H 2.288 4.075 0.812; H 2.437 2.339 1.138; H 0.684 3.610 -1.028; H 0.097 2.958 0.497"}}, "rates": {"method": "Transition-state theory for this one path, with no tunnelling or recrossing. It's capped where the step or its reverse would outrun the collisions of hard spheres 5 Å across. It's the forward rate alone, in the high-pressure limit, so a small molecule at a reactor's pressure can be far slower, and a surface far faster. The rates aren't checked against measurements, and an error of 10 kJ/mol changes one 8-fold at 300 °C. The methods share their entropies, whose error can be tenfold too, and isn't in the spread.", "200 °C": {"log10_of_the_rate_per_s": {"ωB97M-V": -0.8, "PBE0-D3(BJ)": -0.3, "r²SCAN-D4": 0.4, "ωB97M(2)": -1.4, "CCSD(T)": -1.4}, "spread_across_methods_in_powers_of_ten": 1.8, "in_ωB97M-V": {"set_by": "the saddle", "ΔH_kJ_per_mol": 124, "log10_of_the_prefactor_of_exp(−ΔH/RT)_per_s": 12.9}}, "300 °C": {"log10_of_the_rate_per_s": {"ωB97M-V": 1.7, "PBE0-D3(BJ)": 2.1, "r²SCAN-D4": 2.7, "ωB97M(2)": 1.2, "CCSD(T)": 1.2}, "spread_across_methods_in_powers_of_ten": 1.5, "in_ωB97M-V": {"set_by": "the saddle", "ΔH_kJ_per_mol": 124, "log10_of_the_prefactor_of_exp(−ΔH/RT)_per_s": 13.0}}, "400 °C": {"log10_of_the_rate_per_s": {"ωB97M-V": 3.5, "PBE0-D3(BJ)": 3.8, "r²SCAN-D4": 4.3, "ωB97M(2)": 3.0, "CCSD(T)": 3.1}, "spread_across_methods_in_powers_of_ten": 1.3, "in_ωB97M-V": {"set_by": "the saddle", "ΔH_kJ_per_mol": 124, "log10_of_the_prefactor_of_exp(−ΔH/RT)_per_s": 13.1}}}, "species": [{"species": "Sn(OEt)2", "name": "diethoxotin", "formula": "C4H10O2Sn", "spin": "singlet", "spins_tried": ["singlet", "triplet"], "starts_relaxed": {"by the learned potential": 38, "by DFT, until clearly higher": 6}, "in_PBE0-D3(BJ)": {"bonds_to_the_centre": [{"ligand": "OEt", "count": 1, "distances_Å": {"Sn–O": 1.966}, "bond_order": 0.88, "relaxed_force_constant_N_per_m": 305, "ligand's_intrinsic_charge_e": -0.46}, {"ligand": "OEt", "count": 1, "distances_Å": {"Sn–O": 1.987}, "bond_order": 0.81, "relaxed_force_constant_N_per_m": 282, "ligand's_intrinsic_charge_e": -0.49}], "angles_degrees": {"O–Sn–O": [94]}, "centre's_charge_e": {"intrinsic": 0.95, "Bader": 1.3}, "dipole_moment_D": 1.72, "highest_filled_level_eV": -7.21, "orbital_gap_eV": 5.26, "zero_point_energy_kJ_per_mol": 366.4, "entropy_at_298_K_J_per_mol_K": 428, "strongest_harmonic_infrared_bands_[cm⁻¹,km/mol]": [[538, 94], [1097, 153], [1129, 180], [1142, 144], [3021, 116]], "atoms_Å": "Sn 0.000 0.000 0.000; C 3.244 -1.552 -1.039; C 1.962 -1.413 -1.831; O 0.826 -1.480 -0.996; H 3.239 -2.476 -0.460; H 3.360 -0.708 -0.355; H 4.109 -1.567 -1.707; H 1.880 -2.230 -2.556; H 1.980 -0.472 -2.391; C 2.509 3.099 0.440; C 1.256 2.723 -0.320; O 1.275 1.365 -0.677; H 3.394 2.866 -0.154; H 2.518 4.167 0.672; H 2.574 2.543 1.378; H 1.185 3.324 -1.235; H 0.371 2.976 0.286"}}, {"species": "SnH(OEt)", "name": "ethoxohydridotin", "formula": "C2H6OSn", "spin": "singlet", "spins_tried": ["singlet", "triplet"], "starts_relaxed": {"by the learned potential": 38, "by DFT, until clearly higher": 4}, "in_PBE0-D3(BJ)": {"bonds_to_the_centre": [{"ligand": "H", "count": 1, "distances_Å": {"Sn–H": 1.797}, "bond_order": 0.93, "relaxed_force_constant_N_per_m": 160, "ligand's_intrinsic_charge_e": -0.2}, {"ligand": "OEt", "count": 1, "distances_Å": {"Sn–O": 1.972}, "bond_order": 0.92, "relaxed_force_constant_N_per_m": 305, "ligand's_intrinsic_charge_e": -0.44}], "angles_degrees": {"H–Sn–O": [93]}, "centre's_charge_e": {"intrinsic": 0.64, "Bader": 1.08}, "dipole_moment_D": 0.82, "highest_filled_level_eV": -6.77, "orbital_gap_eV": 4.34, "zero_point_energy_kJ_per_mol": 197.5, "entropy_at_298_K_J_per_mol_K": 339, "strongest_harmonic_infrared_bands_[cm⁻¹,km/mol]": [[557, 82], [1097, 54], [1135, 158], [1654, 467], [2994, 52]], "atoms_Å": "Sn 0.000 0.000 0.000; H -0.368 1.365 1.109; C 3.383 0.850 1.811; C 2.601 1.426 0.651; O 1.927 0.413 -0.056; H 4.077 0.083 1.463; H 3.954 1.632 2.317; H 2.707 0.396 2.540; H 3.286 1.924 -0.046; H 1.895 2.183 1.017"}}, {"species": "MeCHO", "name": "acetaldehyde", "formula": "C2H4O", "smiles": "CC=O", "spin": "singlet"}], "run_times": ["search over shapes, conformers and spins, with the learned potential OrbMol-v2, 3 runs (7 to 17 atoms): 18 to 129 s each on 4 vCPUs (AMD EPYC).", "PBE0-D3(BJ) relaxations and vibrations, in the DFT code (17 atoms): 427 s on 8 vCPUs (AMD EPYC).", "single points in four functionals, with PBE0's charges and bond orders, in the DFT code, 2 runs (17 atoms): 134 to 149 s each on 8 vCPUs (AMD EPYC).", "PBE0-D3(BJ) relaxations and vibrations, in the DFT code, 2 runs (7 to 10 atoms): 23 to 233 s each on 4 vCPUs (AMD EPYC).", "single points in four functionals, with PBE0's charges and bond orders, in the DFT code, 2 runs (7 to 10 atoms): 18 to 149 s each on 4 vCPUs (AMD EPYC).", "PBE0 single points without and with spin–orbit coupling, in the DFT code, 4 runs (7 to 17 atoms): 4 to 15 s each on 4 vCPUs (AMD EPYC).", "CCSD(T) in a triple-zeta basis, and MP2 in a quadruple-zeta one, in the DFT code, 3 runs (10 to 17 atoms): 33 to 336 s each on 16 vCPUs (AMD EPYC).", "CCSD(T) in a triple-zeta basis, and MP2 in a quadruple-zeta one, in the DFT code (7 atoms): 10 s on 4 vCPUs (AMD EPYC).", "search for the saddle point, with the learned potential OrbMol-v2 (17 atoms): 313 s on 4 vCPUs (AMD EPYC).", "PBE0-D3(BJ) saddle search and vibrations, in the DFT code (17 atoms): 444 s on 8 vCPUs (AMD EPYC)."]}